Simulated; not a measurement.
{"reaction": "[Ir(H₂O)₆]³⁺ + C₆H₄N₃⁻ ⇌ [Ir(C₆H₅N₃)(OH)(H₂O)₄]²⁺ + H₂O", "what": "Binding of C₆H₄N₃⁻, to give Ir(III) with 1 × benzotriazole, at a net charge of +2", "ligand": {"name": "benzotriazole", "as_a_neutral_molecule": "C₆H₅N₃", "SMILES_without_its_movable_protons,_and_with_its_donors_numbered": "c12ccccc1[n-:1][n:2][n:3]2"}, "about": "An equilibrium in water at 25 °C and infinite dilution, of the sort that decides what wet etches, cleans and polishes dissolve and keep in solution. A complex here has one central atom, and is given in its lowest form found, with whatever number of bound waters that has. Ions and ligands are crossed to fill series, so many of these species would really precipitate, polymerise or react further, or form too slowly to be seen, and none of that is considered.", "series": ["Binding of C₆H₄N₃⁻, to give M(III) with 1 × benzotriazole, at a net charge of +2", "Binding of L, with a charge of −1, to give Ir(III) with 1 × L, at a net charge of +2", "Binding of C₆H₄N₃⁻, to give Ir(III) with n × benzotriazole, at a net charge of +3 − n"], "method": {"solvent": "There are two models of the water, both inside a continuum. The fuller one gives each solute 12 explicit outer waters, beyond any that are bound to its centre. The other has no outer waters. The continuum has no hydrogen bonds, and hydrates small or highly charged ions too weakly, so without outer waters a reaction that neutralises charge is often too favourable by many powers of ten.", "structures": "The learned potential OrbMol-v2, with a cheap continuum and corrections from DFT, searched the number of bound waters, the donors, the protons' places, the shape and the conformation. The lowest forms were then relaxed in B3LYP-D4 by PySCF, in C-PCM water with SMD's radii, with def2-SVP on H to F, def2-TZVP on heavier atoms (less the main groups' f functions), and diffuse functions on N, chalcogens and halogens. They were ranked by their free energy in ωB97M-V, the main method, less 8 kJ/mol for each bound water, which is our estimate of its gain from outer waters. The lowest was given outer waters, as were any close second and any likely form with one or two more bound waters, which may last only among outer ones. The lowest of those was then taken, by that method and the potential's vibrations, or by DFT's own where those were in doubt. It's used in every method. The model with no outer waters uses the form from which that cluster was begun, which needn't be its own lowest. Except under its clusters, a species is described below as it is with no outer waters.", "outer_waters": "The learned potential searched about 250 arrangements of the outer waters on that form, and B3LYP-D4 relaxed the whole of the likeliest cluster in which the solute keeps its protons and ligands. Its vibrations are from one-sided differences of DFT's forces, less the potential's estimate of their anharmonic error. A solute X has the chemical potential of X(H₂O)₁₂, less that of (H₂O)₁₂ at a twelfth of the liquid's concentration. One minimum so stands for the liquid's many arrangements. Bound waters may come off as it relaxes, which leaves more than 12 outer ones, and those further ones are subtracted at water's own chemical potential. The solute's conformation isn't searched again among the waters, so it may keep an inner hydrogen bond that they would really open. A free ligand, or an ion with only water's ligands, usually has the mean of two or three independent searches. Any CCSD(T) value with outer waters is ωB97M-V's, plus what CCSD(T) changes in the reaction without them, in which each proton is for this counted as H₃O⁺ less H₂O. There is none if a species has another form among the waters.", "free_energies": "All methods share the terms for nuclear motion: a rigid rotor with B3LYP-D4's unscaled harmonic vibrations, from differences of its forces, with Grimme's free-rotor entropy for modes under about 100 cm⁻¹. Small imaginary wavenumbers, which waters' nearly free turns often give, count as real. The terms include the spin's multiplicity and the symmetry number, which for a complex and its clusters is that of its donors on the nearest ideal polyhedron, halved if it's chiral and its ligand isn't. A linear complex has the whole molecule's, if that is larger. Other forms, conformers and orbital degeneracy aren't counted. Solutes are at 1 mol/L, and water is the pure liquid.", "energies": "Final energies are single points by PySCF, in the def2-TZVPD basis with density fitting, in SMD's continuum of water at 25 °C, with SMD18's radii for Br and I and at least 2 Å for each metal. Elements past Kr have def2's scalar-relativistic core potentials, and there is no other relativity, no spin–orbit coupling and no counterpoise correction. The second continuum is C-PCM, with 1.2 times the van der Waals radii (1.32 Å for H, and at least 2.4 Å for metals) and no surface tensions. The values in a vacuum are on the same structures. There most ions with two or more negative charges don't bind their last electrons, which only the basis holds in.", "water": "With outer waters, a water molecule's chemical potential is the step from (H₂O)₁₂ to (H₂O)₁₃, by the means of about 16 searches of each. Without them, it's that of one molecule in the continuum, at 55.34 mol/L.", "properties": "Charges, spins and Wiberg's bond orders are of ωB97M-V's orbitals in SMD, in intrinsic atomic orbitals that are built on the free atoms' Hartree–Fock orbitals. The frontier levels are that calculation's too, where the lowest empty one is often a diffuse state, and the dipole is about the centre of mass.", "tests": "Of 464 species that were searched again with twice the starts, 13 came out over 14 kJ/mol lower with outer waters, which is 2.5 powers of ten in a constant, and 13 as much higher. The largest fall was 25 kJ/mol. Of 925 searches of outer waters on ions that had several, 1 ended over 25 kJ/mol above their middle one, or the lower of two. Such a stray is left out, but wouldn't be noticed in a complex with a ligand, which nearly always has only one. In 189 reactions with no outer waters, ωB97M-V/def2-QZVPPD was 2.9 kJ/mol from the main method on average (4.2% of their free energies' mean size). In 189 reactions with no outer waters, ωB97M-V by Psi4 was 0.9 kJ/mol from the main method on average (1.3% of their free energies' mean size).", "runs": "The runs below include those on rival forms, whose warnings needn't apply to the forms that are used."}, "results": [{"model": "with 12 outer waters", "equation": "[Ir(H₂O)₆]³⁺ + C₆H₄N₃⁻ ⇌ [Ir(C₆H₅N₃)(OH)(H₂O)₄]²⁺ + H₂O", "known_error": "Against 553 binding constants that were measured, or follow from measured constants, ωB97M-V's values with 12 outer waters were 2.5 powers of ten off on average (50% of their mean size), with a mean error of +1.8. The other methods' average misses were: PBE0-D3(BJ) 3.3, r²SCAN-D4 2.9, CCSD(T) 2.5 (on 131). Between like-charged cases that differ only in the ion or the ligand, the 2741 changes were off by 67% of their measured mean size, and 92% of the 1754 of a power of ten or more had the right sign. Within one oxidation state, the 2708 changes were off by 67% of their measured mean size, and 92% of the 1736 of a power of ten or more had the right sign. The check of ωB97M-V, whose marks were 2 powers of ten, 50% and 85%, was missed. For the 270 with a ligand that we class, like this one, as binding by one donor, the mean error was +0.3, with a standard deviation of 1.9. For the 51 with this case's charges, the mean error was +0.3, with a standard deviation of 2.1. Too few have this ion or this ligand to give an error for those.", "scatter": "Independent searches of one solute's outer waters scatter by about 6 kJ/mol, which here is a standard deviation of about 1.3 in the value.", "log₁₀ K of binding": {"ωB97M-V": 14.2, "PBE0-D3(BJ)": 15.4, "r²SCAN-D4": 16.0}, "agreement": "The 3 methods agree in sign, and span 1.8, or 13% of ωB97M-V's value. They share the structures and the model of the water, whose errors aren't in that spread."}, {"model": "with no outer waters", "equation": "[Ir(H₂O)₆]³⁺ + C₆H₄N₃⁻ ⇌ [Ir(C₆H₅N₃)(OH)(H₂O)₄]²⁺ + H₂O", "known_error": "Against 553 binding constants that were measured, or follow from measured constants, ωB97M-V's values with no outer waters were 9.3 powers of ten off on average (185% of their mean size), with a mean error of +9.3. The other methods' average misses were: PBE0-D3(BJ) 10.0, r²SCAN-D4 10.1, LC-ωPBE-D3(BJ) 10.4, CCSD(T) 9.1 (on 188). Between like-charged cases that differ only in the ion or the ligand, the 2741 changes were off by 121% of their measured mean size, and 93% of the 1754 of a power of ten or more had the right sign. Within one oxidation state, the 2708 changes were off by 120% of their measured mean size, and 93% of the 1736 of a power of ten or more had the right sign. The check of ωB97M-V, whose marks were 2 powers of ten, 50% and 85%, was missed. For the 270 with a ligand that we class, like this one, as binding by one donor, the mean error was +6.9, with a standard deviation of 5.1. For the 51 with this case's charges, the mean error was +10.5, with a standard deviation of 5.4. Too few have this ion or this ligand to give an error for those.", "log₁₀ K of binding": {"ωB97M-V": 23.9, "PBE0-D3(BJ)": 26.5, "r²SCAN-D4": 27.3, "LC-ωPBE-D3(BJ)": 26.2}, "agreement": "The 4 methods agree in sign, and span 3.4, or 14% of ωB97M-V's value. They share the structures and the model of the water, whose errors aren't in that spread.", "in_another_continuum": {"ωB97M-V in C-PCM": 32.6}}], "free_energy's_parts_kJ_per_mol": {"ωB97M-V energy in a vacuum": -1531.4, "ωB97M-V SMD solvation": 1380.5, "B3LYP-D4 nuclear motion, with spin and symmetry": 14.3, "total with no outer waters": -136.6, "ωB97M-V change to the model with outer waters": 55.5, "total with 12 outer waters": -81.2}, "second_search": {"about": "The species were searched again, with twice the starts and other random numbers, and their outer waters once more. The record's other values are the first search's.", "equation": "[Ir(H₂O)₆]³⁺ + C₆H₄N₃⁻ ⇌ [Ir(C₆H₄N₃)(H₂O)₅]²⁺ + H₂O", "ωB97M-V's log₁₀ K of binding": {"with 12 outer waters": 13.8, "with no outer waters": 22.5}, "ωB97M-V_free_energy_above_the_first_search's_form_with_no_outer_waters_kJ_per_mol": {"[Ir(H₂O)₆]³⁺": -0.2, "C₆H₄N₃⁻": -0.1, "[Ir(C₆H₅N₃)(OH)(H₂O)₄]²⁺": 8.0}}, "species": [{"species": "[Ir(H₂O)₆]³⁺", "spin": "singlet", "spins_tried": ["singlet"], "coordination_number": 6, "shape": "octahedral", "bonds_to_the_centre": [{"donor": "H₂O", "B3LYP-D4_lengths_Å": [2.059, 2.059, 2.06, 2.06, 2.06, 2.06], "ωB97M-V_bond_orders": [0.39, 0.39, 0.39, 0.39, 0.39, 0.39]}], "ωB97M-V_charges_e": {"Ir": 1.42, "H₂O, on average": 0.26}, "most_positive_proton": {"on": "O", "ωB97M-V_charge_e": 0.458, "B3LYP-D4_bond_length_Å": 0.976}, "ωB97M-V_levels_eV": {"highest filled": -10.728, "lowest empty": 0.213}, "ωB97M-V_dipole_D": 6.64, "ωB97M-V_SMD_solvation_energy_kJ_per_mol": -2016.6, "B3LYP-D4_zero_point_energy_kJ_per_mol": 412.2, "B3LYP-D4_symmetric_stretch_of_the_bonds_to_the_centre_cm⁻¹": 523, "symmetry_number": 24, "searched": {"relaxations by the learned potential": 264, "constitutions ranked by DFT": 4, "forms that DFT began to relax": 5}, "its_clusters_with_outer_waters": [{"hydrogen_bonds_given_to_the_outer_waters": 12, "hydrogen_bonds_taken_from_them": 3, "ωB97M-V_charge_on_them_e": 0.99, "B3LYP-D4_bonds_to_the_centre_Å": {"H₂O": [2.054, 2.056, 2.067, 2.069, 2.071, 2.079]}, "ωB97M-V_chemical_potential_less_that_with_no_outer_waters_kJ_per_mol": -102.0}, {"hydrogen_bonds_given_to_the_outer_waters": 12, "hydrogen_bonds_taken_from_them": 2, "ωB97M-V_charge_on_them_e": 0.99, "B3LYP-D4_bonds_to_the_centre_Å": {"H₂O": [2.05, 2.05, 2.054, 2.073, 2.081, 2.084]}, "ωB97M-V_chemical_potential_less_that_with_no_outer_waters_kJ_per_mol": -105.2}, {"hydrogen_bonds_given_to_the_outer_waters": 12, "hydrogen_bonds_taken_from_them": 3, "ωB97M-V_charge_on_them_e": 1.0, "B3LYP-D4_bonds_to_the_centre_Å": {"H₂O": [2.056, 2.058, 2.064, 2.066, 2.076, 2.078]}, "ωB97M-V_chemical_potential_less_that_with_no_outer_waters_kJ_per_mol": -105.7}]}, {"species": "C₆H₄N₃⁻", "spin": "singlet", "ωB97M-V_most_negative_donor's_charge_e": -0.39, "ωB97M-V_levels_eV": {"highest filled": -8.042, "lowest empty": 1.337}, "ωB97M-V_dipole_D": 9.48, "ωB97M-V_SMD_solvation_energy_kJ_per_mol": -246.2, "B3LYP-D4_zero_point_energy_kJ_per_mol": 244.1, "symmetry_number": 2, "searched": {"relaxations by the learned potential": 176, "constitutions ranked by DFT": 1, "forms that DFT began to relax": 2}, "its_clusters_with_outer_waters": [{"hydrogen_bonds_given_to_the_outer_waters": 0, "hydrogen_bonds_taken_from_them": 5, "ωB97M-V_charge_on_them_e": -0.36, "ωB97M-V_chemical_potential_less_that_with_no_outer_waters_kJ_per_mol": -1.6}, {"hydrogen_bonds_given_to_the_outer_waters": 0, "hydrogen_bonds_taken_from_them": 5, "ωB97M-V_charge_on_them_e": -0.35, "ωB97M-V_chemical_potential_less_that_with_no_outer_waters_kJ_per_mol": -9.4}, {"hydrogen_bonds_given_to_the_outer_waters": 0, "hydrogen_bonds_taken_from_them": 4, "ωB97M-V_charge_on_them_e": -0.36, "ωB97M-V_chemical_potential_less_that_with_no_outer_waters_kJ_per_mol": -2.5}]}, {"species": "[Ir(C₆H₅N₃)(OH)(H₂O)₄]²⁺", "spin": "singlet", "spins_tried": ["singlet"], "coordination_number": 6, "shape": "octahedral", "opposite_each_other": ["H₂O and H₂O", "H₂O and OH", "H₂O and ring N (like atom 1) of C₆H₅N₃"], "bonds_to_the_centre": [{"donor": "ring N (like atom 1) of C₆H₅N₃", "B3LYP-D4_lengths_Å": [2.004], "ωB97M-V_bond_orders": [0.52]}, {"donor": "OH", "B3LYP-D4_lengths_Å": [1.997], "ωB97M-V_bond_orders": [0.58]}, {"donor": "H₂O", "B3LYP-D4_lengths_Å": [2.065, 2.068, 2.104, 2.134], "ωB97M-V_bond_orders": [0.38, 0.38, 0.31, 0.28]}], "ωB97M-V_charges_e": {"Ir": 1.33, "C₆H₅N₃": 0.32, "H₂O, on average": 0.22, "OH": -0.54}, "the_ligands'_movable_protons_are_on": {"ring N (like atom 1)": 1}, "most_positive_proton": {"on": "O", "ωB97M-V_charge_e": 0.452, "B3LYP-D4_bond_length_Å": 0.975}, "ωB97M-V_levels_eV": {"highest filled": -9.105, "lowest empty": 0.025}, "ωB97M-V_dipole_D": 7.84, "ωB97M-V_SMD_solvation_energy_kJ_per_mol": -851.5, "B3LYP-D4_zero_point_energy_kJ_per_mol": 595.4, "symmetry_number": 1, "searched": {"relaxations by the learned potential": 220, "constitutions ranked by DFT": 13, "forms that DFT began to relax": 9}, "other_forms": [{"form": "[Ir(C₆H₄N₃)(H₂O)₅]²⁺", "spin": "singlet", "shape": "octahedral", "donors": {"ring N (like atom 2) of C₆H₄N₃": 1, "H₂O": 5}, "free_energy_above_it_with_no_outer_waters_kJ_per_mol": {"ωB97M-V": 6.2, "PBE0-D3(BJ)": 5.5, "r²SCAN-D4": 8.6, "LC-ωPBE-D3(BJ)": 8.8}}], "B3LYP-D4_harmonic_wavenumbers_cm⁻¹": "42 61 80 98 105 133 135 156 159 180 188 200 204 211 214 228 269 276 296 348 422 441 450 462 474 502 559 581 588 618 623 644 657 670 686 700 758 766 777 796 801 814 864 888 918 993 999 1022 1036 1071 1138 1151 1194 1268 1311 1329 1371 1430 1433 1485 1545 1589 1596 1597 1614 1649 1678 3197 3208 3225 3244 3568 3677 3682 3688 3690 3749 3750 3763 3768 3786", "B3LYP-D4_atoms_Å": "Ir 0.000 0.000 0.000; C 2.314 -1.753 -3.044; C 2.893 -2.848 -3.705; C 2.662 -4.089 -3.135; C 1.886 -4.244 -1.954; C 1.316 -3.163 -1.301; C 1.547 -1.898 -1.870; N 1.152 -0.623 -1.516; N 1.612 0.248 -2.372; N 2.304 -0.409 -3.284; H 3.486 -2.720 -4.612; H 3.086 -4.979 -3.605; H 1.737 -5.249 -1.552; H 0.726 -3.278 -0.393; O -0.932 1.361 -1.353; O 0.743 -1.261 1.359; O -1.424 -1.415 -0.501; O 1.441 1.396 0.491; O -1.186 0.707 1.587; H 1.660 -1.486 1.141; H -1.192 2.202 -0.938; H -0.946 0.260 2.420; H 1.062 2.233 0.815; H -1.326 -2.217 0.047; H 2.747 0.109 -4.045; H 2.019 1.071 1.207; H -0.348 1.606 -2.095; H -2.336 -1.104 -0.357; H -2.142 0.556 1.472", "forms_compared_with_outer_waters": {"about": "Each is from its own search, and as DFT left it. Their free energies are by ωB97M-V and the learned potential's vibrations, and are unsure by about 10 kJ/mol. ", "forms": [{"form": "[Ir(C₆H₅N₃)(OH)(H₂O)₄]²⁺", "spin": "singlet", "shape": "octahedral", "donors": {"ring N (like atom 1) of C₆H₅N₃": 1, "H₂O": 4, "OH": 1}, "the_ligands'_movable_protons_are_on": {"ring N (like atom 1)": 1}, "free_energy_kJ_per_mol": 0}, {"form": "[Ir(C₆H₄N₃)(H₂O)₅]²⁺", "spin": "singlet", "shape": "octahedral", "donors": {"ring N (like atom 2) of C₆H₄N₃": 1, "H₂O": 5}, "free_energy_kJ_per_mol": 9}]}, "its_clusters_with_outer_waters": [{"hydrogen_bonds_given_to_the_outer_waters": 9, "hydrogen_bonds_taken_from_them": 3, "ωB97M-V_charge_on_them_e": 0.56, "B3LYP-D4_bonds_to_the_centre_Å": {"ring N (like atom 1) of C₆H₅N₃": [2.014], "OH": [2.037], "H₂O": [2.061, 2.072, 2.092, 2.109]}, "ωB97M-V_chemical_potential_less_that_with_no_outer_waters_kJ_per_mol": -62.4}], "the_first_cluster's_B3LYP-D4_atoms_Å": "Ir 0.000 0.000 0.000; C 1.620 -1.915 -3.393; C 1.946 -3.050 -4.155; C 1.621 -4.273 -3.591; C 0.996 -4.370 -2.318; C 0.673 -3.252 -1.568; C 0.996 -2.002 -2.130; N 0.829 -0.702 -1.696; N 1.312 0.119 -2.590; N 1.781 -0.578 -3.605; H 2.428 -2.963 -5.129; H 1.851 -5.191 -4.136; H 0.764 -5.361 -1.921; H 0.196 -3.334 -0.596; O -1.185 1.364 -1.088; O 1.042 -1.337 1.129; O -1.547 -1.364 -0.201; O 1.522 1.378 0.189; O -0.772 0.781 1.781; H 1.895 -1.553 0.725; H -1.608 2.060 -0.516; H -0.385 0.373 2.595; H 1.132 2.299 0.285; H -1.484 -2.059 0.509; H 2.131 -0.049 -4.446; H 2.039 1.264 1.045; H -0.684 1.891 -1.766; H -2.463 -0.953 -0.141; H -1.752 0.892 1.890; O 2.796 1.381 2.513; H 2.577 2.304 2.769; H 2.228 0.816 3.080; O -2.083 3.420 0.409; H -2.479 4.146 -0.096; H -1.145 3.688 0.598; O 0.166 2.678 -5.570; H -0.627 2.242 -5.921; H 0.218 3.522 -6.048; O 0.898 -0.368 3.541; H 0.774 -1.013 4.252; H 1.063 -0.887 2.697; O -3.973 -0.369 -0.021; H -4.249 0.066 -0.842; H -3.876 0.359 0.640; O 0.566 3.808 0.658; H 1.057 4.040 1.478; H 0.907 4.383 -0.074; O 2.406 0.997 -5.735; H 3.204 1.538 -5.635; H 1.656 1.636 -5.727; O -0.852 -3.115 1.703; H -1.191 -2.907 2.587; H -0.024 -2.569 1.603; O 1.306 5.052 -1.633; H 1.055 4.237 -2.136; H 2.261 5.151 -1.766; O -3.336 1.510 1.834; H -3.805 1.747 2.648; H -3.034 2.353 1.415; O 0.400 2.754 -2.800; H 0.201 2.808 -3.763; H 0.982 1.966 -2.728; O 2.005 4.046 3.022; H 2.706 4.711 3.109; H 1.461 4.152 3.819"}], "run_times": ["a search by a learned potential (OrbMol-v2, with a cheap continuum), with single points by B3LYP-D4 in C-PCM water in PySCF, 3 runs (3 to 19 atoms): 18 to 128 s each on 8 vCPUs (AMD EPYC, Intel Xeon).", "relaxation of the likeliest forms by B3LYP-D4 in C-PCM water, in PySCF, 2 runs (19 atoms): 296 to 425 s each on 8 vCPUs (AMD EPYC, Intel Xeon).", "a search by a learned potential (OrbMol-v2, with a cheap continuum), with single points and forces by B3LYP-D4 in C-PCM water in PySCF (19 atoms): 163 s on 8 vCPUs (AMD EPYC).", "relaxation of the likeliest forms by B3LYP-D4 in C-PCM water, in PySCF, 3 runs (3 to 13 atoms): 17 to 59 s each on 4 vCPUs (AMD EPYC, Intel Xeon).", "vibrations by B3LYP-D4 in C-PCM water, in PySCF, 3 runs (3 to 13 atoms): 5 to 371 s each on 4 vCPUs (AMD EPYC, Intel Xeon).", "def2-TZVPD single points in PySCF, in four functionals in SMD water, and in ωB97M-V also in C-PCM and a vacuum, 11 runs (3 to 19 atoms): 11 to 365 s each on 4 vCPUs (AMD EPYC, Intel Xeon).", "vibrations by B3LYP-D4 in C-PCM water, in PySCF, 6 runs (19 to 29 atoms): 251 to 1,497 s each on 16 vCPUs (AMD EPYC, Intel Xeon).", "a search of outer waters by a learned potential (OrbMol-v2, with a cheap continuum), 12 runs (49 to 65 atoms): 487 to 1,937 s each on 32 vCPUs (AMD EPYC, Intel Xeon).", "relaxation with outer waters by B3LYP-D4 in C-PCM water, in PySCF, 8 runs (49 to 55 atoms): 421 to 1,000 s each on 16 vCPUs (AMD EPYC).", "vibrations with outer waters by B3LYP-D4 in C-PCM water, in PySCF, 24 runs (49 to 65 atoms): 1,008 to 7,198 s each on 32 vCPUs (AMD EPYC, Intel Xeon).", "def2-TZVPD single points in PySCF, in three functionals in SMD water, 8 runs (49 to 55 atoms): 663 to 1,397 s each on 16 vCPUs (AMD EPYC, Intel Xeon).", "a search by a learned potential (OrbMol-v2, with a cheap continuum), with single points and forces by B3LYP-D4 in C-PCM water in PySCF, 3 runs (19 to 32 atoms): 148 to 1,357 s each on 16 vCPUs (AMD EPYC).", "relaxation of the likeliest forms by B3LYP-D4 in C-PCM water, in PySCF, 2 runs (29 atoms): 1,415 to 2,145 s each on 16 vCPUs (AMD EPYC).", "def2-TZVPD single points in PySCF, in four functionals in SMD water, and in ωB97M-V also in C-PCM and a vacuum, 8 runs (29 atoms): 900 to 1,190 s each on 8 vCPUs (AMD EPYC, Intel Xeon).", "relaxation with outer waters by B3LYP-D4 in C-PCM water, in PySCF, 4 runs (65 atoms): 1,159 to 2,125 s each on 32 vCPUs (AMD EPYC, Intel Xeon).", "def2-TZVPD single points in PySCF, in three functionals in SMD water, 4 runs (65 atoms): 1,572 to 1,880 s each on 32 vCPUs (AMD EPYC).", "a search by a learned potential (OrbMol-v2, with a cheap continuum), with single points by B3LYP-D4 in C-PCM water in PySCF (13 atoms): 128 s on 16 vCPUs (AMD EPYC)."]}